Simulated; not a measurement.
{"formula": "HfS2", "space_group": "P-3m1", "property": "a dopant's or impurity's charge states, levels and formation energy", "of": {"defect": "interstitial Zn"}, "series": ["Guests between the atoms in HfS2 (P-3m1)", "Zn between the atoms in different crystals"], "results": {"r²SCAN+rVV10": {"method": {"name": "r²SCAN+rVV10 supercell at one k-point, searched from several starting structures in PBEsol, corrected for its size, and set against HSE06's band edges, with the energies of the states that are stable or nearly so from a larger supercell of 108 atoms at four k-points", "program": "VASP 6.6.1 for the supercells and the alignment of the band edges, and our DFT code for the host's permittivities, gap in HSE06 and competing phases, with our own scripts for the search, the relaxations and the size correction", "known_error": "As it's run here, against 10 measured levels of interstitials (all in Si or Ge), this method was 0.08 eV off on average, or 7% of the gap (18% at worst), where guessing mid-gap is 27% off. Any that it didn't find in the gap (2) count as at its edge. That passed our mark. The tests of the method as it's run here weren't blind: the calculation, and our rules for which values count, were refined after results on those cases had been seen, though nothing was fitted to them. Formation energies were checked only for 8 interstitial 3d metals in Si, and were 0.43 eV (16%) from measured ones on average, and mostly too low.", "formation_energies": "They are VASP's, all lowered by 0.04 eV, which is our DFT code's difference from it on single points at a charge of +2, each with its own elements. That is because VASP's PAW files here are lighter."}, "values": {"host_band_gap_in_HSE06_eV": 1.85, "stable_charges": [2, 1, 0], "further_charges_may_be_stable": true, "transition_levels": [{"charges": "+2/+1", "rests_on": "a hydrogen-like model with r²SCAN's band mass", "above_valence_band_eV": 1.76, "below_conduction_band_eV": 0.1, "kind": "shallow donor"}, {"charges": "+1/0", "rests_on": "a hydrogen-like model with r²SCAN's band mass", "above_valence_band_eV": 1.83, "below_conduction_band_eV": 0.02, "kind": "shallow donor"}], "formation_energy_with_fermi_level_at_valence_band_top_eV": {"+2": -2.43, "+1": -0.68, "0": 1.15}, "formation_energy_with_fermi_level_in_mid_gap_eV": -0.58, "growth_for_these_energies": {"favours_the_defect": "most", "chemical_potentials_from_elements_at_0_K_eV": {"Zn": -0.13}, "in_equilibrium_with": ["solid ZnS from the Materials Project", "solid Hf₃S₅ (structure from our own calculations)"]}}, "bader_charges": {"method": "Bader's partition of r²SCAN+rVV10's density in our DFT code, on VASP's structures and spins, in units of e. They are usually much smaller than formal charges.", "by_the_cell's_charge": {"+2": {"guest": 1.08, "nearest_neighbours": [{"element": "S", "count": 6, "mean_charge": -1.14, "in_the_perfect_crystal": -1.12}]}}}, "second_code": {"method": "Our DFT code repeated the stable states in r²SCAN+rVV10 as single points on VASP's structures and spins, with its own PAW files and its own energies of the elements. It then searched each for a lower electronic state, with the spin free and the atoms held. The structures, the band edges, any change in a larger supercell and any hydrogen-like estimate are taken from the first calculation, so those aren't checked.", "formation_energy_from_the_elements_in_mid_gap": {"VASP_eV": -0.67, "dft_eV": -0.71, "difference_as_percent": -5.7}, "search_by_charge": {"+2": "It found no state more than 0.05 eV lower."}}}, "HSE06": {"method": {"name": "HSE06 supercell at one k-point, with the atoms relaxed from where r²SCAN+rVV10 left them after a search in PBEsol, and corrected for its size, with r²SCAN+rVV10's changes of energy in a larger supercell of 108 atoms at four k-points", "program": "Our DFT code, after the semilocal runs in VASP 6.6.1, with our own scripts for the search, the relaxations and the size correction", "known_error": "As it's run here, against 9 measured levels of interstitials (all in Si or Ge), this method was 0.13 eV off on average, or 12% of the gap (28% at worst), where guessing mid-gap is 26% off. Any that it didn't find in the gap (2) count as at its edge. That missed our pass mark, since it lacked over a fifth of the levels. It gave no value for 1 more. The tests of the method as it's run here weren't blind: the calculation, and our rules for which values count, were refined after results on those cases had been seen, though nothing was fitted to them."}, "values": {"host_band_gap_eV": 1.86, "stable_charges": [2, 1, 0], "further_charges_may_be_stable": true, "transition_levels": [{"charges": "+2/+1", "rests_on": "a hydrogen-like model with r²SCAN's band mass", "above_valence_band_eV": 1.77, "below_conduction_band_eV": 0.1, "kind": "shallow donor"}, {"charges": "+1/0", "rests_on": "a hydrogen-like model with r²SCAN's band mass", "above_valence_band_eV": 1.84, "below_conduction_band_eV": 0.02, "kind": "shallow donor"}]}}, "DD-RSH-CAM": {"method": {"name": "DD-RSH-CAM supercell at one k-point, with the atoms relaxed from where r²SCAN+rVV10 left them after a search in PBEsol, and corrected for its size, with r²SCAN+rVV10's changes of energy in a larger supercell of 108 atoms at four k-points", "program": "Our DFT code, after the semilocal runs in VASP 6.6.1, with our own scripts for the search, the relaxations and the size correction", "known_error": "As it's run here, against 9 measured levels of interstitials (all in Si or Ge), this method was 0.23 eV off on average, or 20% of the gap (54% at worst), and mostly too high, where guessing mid-gap is 26% off. Any that it didn't find in the gap (2) count as at its edge. That missed our pass mark, since it lacked over a fifth of the levels. It gave no value for 1 more. The tests of the method as it's run here weren't blind: the calculation, and our rules for which values count, were refined after results on those cases had been seen, though nothing was fitted to them."}, "values": {"host_band_gap_eV": 2.07, "stable_charges": [2, 1, 0], "further_charges_may_be_stable": true, "transition_levels": [{"charges": "+2/+1", "rests_on": "a hydrogen-like model with r²SCAN's band mass", "above_valence_band_eV": 1.97, "below_conduction_band_eV": 0.1, "kind": "shallow donor"}, {"charges": "+1/0", "rests_on": "a hydrogen-like model with r²SCAN's band mass", "above_valence_band_eV": 2.04, "below_conduction_band_eV": 0.02, "kind": "shallow donor"}]}}}, "agreement": "The functionals r²SCAN+rVV10, HSE06 and DD-RSH-CAM agree that this defect can turn positive (a donor level), and that it is stable at a charge of +2, +1 and 0. A level counts here however deep it is, and needn't dope the crystal. Further charges may be stable in each. Of the levels that can be compared, (+2/+1) differs most: r²SCAN+rVV10, HSE06 and DD-RSH-CAM make it shallow by the same hydrogen-like model, and differ by under 1% of the gap. These results aren't independent: the hybrids start from r²SCAN+rVV10's structures and spins, or from each other's, and try no other charge, and r²SCAN+rVV10 takes HSE06's band edges.", "formation_energy_from_the_elements_in_mid_gap": {"about": "The guest comes from its element at 0 K, and any atom that it replaces returns to its own, so no compound limits their chemical potentials. The Fermi level is in the middle of HSE06's gap, and each method has its own lowest charge there. The elements have r²SCAN's structures and magnetic orders in each method, but for weak moments and moves worth under 0.05 eV, and any change that r²SCAN found in a larger supercell is added in each. Unless it's noted otherwise, the r²SCAN and rev-vdW-DF2 values are VASP's, shifted by our DFT code's difference from it on single points in r²SCAN. The HSE06 value comes from the same code and supercells as its levels, with no dispersion forces. The rev-vdW-DF2 value comes from single points in VASP on r²SCAN's structures and spins, at each charge within 0.5 eV of the lowest in r²SCAN. HSE06's and rev-vdW-DF2's formation energies haven't been checked against measurements.", "r²SCAN+rVV10": {"program": "VASP, shifted towards our DFT code", "charge": 2, "energy_eV": -0.71}, "HSE06": {"program": "our DFT code", "charge": 2, "energy_eV": -0.76, "by_charge_with_fermi_level_at_valence_band_top_eV": {"+2": -2.63}}, "rev-vdW-DF2": {"program": "VASP, shifted towards our DFT code", "charge": 2, "energy_eV": -0.59}, "agreement": {"on_the_sign": "they agree", "spread_eV": 0.17, "spread_as_percent_of_the_mean_size": 25}}, "explaining_quantities": {"about": "These are for the first supercell, and the charges that came out stable, except those whose energy is only an estimate. Each functional relaxes from the last one's structure, and stops once it's predicted to gain under 8 meV more (16 in r²SCAN, after its first step), so distances may be a few hundredths of an Å off its own minimum, or still the last one's. One k-point can split bonds that should be equal, by as much as 6% for a soft centre in a narrow gap, and so a splitting of that size doesn't show a real distortion. A guest's move off its site may be false too. Orbitals are Kohn–Sham ones at the supercell's one k-point, which misses the band edges, and count from that functional's own valence-band top with no correction for the cell's charge, so they aren't transition levels. The nearest atoms needn't all be bonded.", "host_band_edges_on_r²SCAN+rVV10's_structure_with_the_mean_potentials_aligned": {"r²SCAN+rVV10": {"valence_band_top_eV": 0.0, "conduction_band_bottom_eV": 1.35}, "HSE06": {"valence_band_top_eV": -0.3, "conduction_band_bottom_eV": 1.55}}, "host_static_permittivity_in_r²SCAN_principal_values": [5.4, 35.5, 35.5], "r²SCAN+rVV10": {"moments_and_shares": "within VASP's atomic spheres", "by_charge": {"+2": {"nearest_atoms_Å": {"S": [2.51, 2.52, 2.52, 2.53, 2.53, 2.56]}, "largest_move_of_a_host_atom_Å": 0.26, "the_cell's_moment_μB": 0, "highest_filled_orbital": {"eV": -0.28, "percent_on_the_guest": 1}, "lowest_empty_orbital": {"eV": 1.53, "percent_on_the_guest": 1}}}}, "HSE06": {"moments_and_shares": "Hirshfeld's and Voronoi's, in our DFT code", "by_charge": {"+2": {"nearest_atoms_Å": {"S": [2.52, 2.52, 2.53, 2.53, 2.53, 2.56]}, "largest_move_of_a_host_atom_Å": 0.27, "the_cell's_moment_μB": 0, "highest_filled_orbital": {"eV": -0.29, "percent_on_the_guest": 1}, "lowest_empty_orbital": {"eV": 2.07, "percent_on_the_guest": 1}}}}, "DD-RSH-CAM": {"moments_and_shares": "Hirshfeld's and Voronoi's, in our DFT code", "by_charge": {"+2": {"nearest_atoms_Å": {"S": [2.52, 2.53, 2.53, 2.54, 2.54, 2.56]}, "largest_move_of_a_host_atom_Å": 0.29, "the_cell's_moment_μB": 0, "highest_filled_orbital": {"eV": -0.3, "percent_on_the_guest": 1}, "lowest_empty_orbital": {"eV": 2.28, "percent_on_the_guest": 1}}}}}, "structure": {"host": {"relaxed_in": "r²SCAN+rVV10", "relaxed_by": "our DFT code", "cell": {"a": 3.63, "c": 5.88}, "sites": [["Hf", "1a", 0, 0, 0], ["S", "2d", "1/3", "2/3", 0.2446]], "starting_structure": "a calculated one from the Materials Project"}, "defect_in_r²SCAN+rVV10": {"supercell_vectors_Å": [[10.891, 0.0, 0.0], [5.446, 9.432, 0.0], [0.0, 0.0, 11.76]], "the_16_nearest_atoms_from_the_guest_by_charge_Å": {"+2": [["S", -1.74, -0.98, -1.52], ["S", 1.75, -0.98, -1.53], ["S", 0.0, -2.01, 1.52], ["S", -1.75, 1.02, 1.52], ["S", 1.75, 1.02, 1.52], ["S", 0.0, 2.06, -1.53], ["Hf", 0.01, 0.04, -3.19], ["Hf", 0.0, 0.01, 3.19], ["S", 0.0, -4.14, -1.47], ["S", -3.61, -2.08, 1.47], ["S", 3.62, -2.07, 1.47], ["S", 0.0, 4.18, 1.46], ["S", -3.61, 2.12, -1.47], ["S", 3.62, 2.12, -1.48], ["Hf", -1.81, -3.14, -2.93], ["Hf", 1.82, -3.14, -2.93]]}}}, "notes": {"on all the methods": ["Charges from +2 to 0 were calculated, in a supercell of 54 atoms whose images lie 10.9 Å apart. There, at one mean-value k-point, away from Γ, VASP relaxed 20 defect structures with PBEsol, and then, with r²SCAN+rVV10, the best at each charge that the defect held. A relaxation stops, often at its first step in the second functional, once it is predicted to gain under 4 meV more in the first or 8 meV in the second (16 after its first step), and that gain is counted. One that runs out of steps may have up to 50 meV left. The size correction (after Kumagai and Oba) uses a static permittivity of 5 to 36 by axis. Of the structures in PBEsol, 12 began from random places, at a charge of +2. Where PBEsol left other forms near the best there, the lowest few were relaxed in r²SCAN+rVV10 too. That stage found no clearly lower state that is counted. Since the first supercell's size can decide between close structures, three more of them, at a charge of +2, were relaxed in r²SCAN+rVV10 in a larger one too. No clearly lower state came of that.", "No run was made at a negative charge, since the search stops where PBEsol shows no level of the defect's own for more electrons, so such a state isn't ruled out.", "Only its likeliest places and some random ones were calculated, so a lower one may have been missed.", "A guest that takes a host atom's site, and leaves that atom between the others, can count as this defect too, but the search often misses such forms. The values aren't compared with those of the two as separate defects, which may cost less.", "Only the nearest neighbours are listed, so longer bonds may be left out.", "Every value leaves out spin–orbit coupling, which in r²SCAN+rVV10 hardly changes the host's gap.", "The host was relaxed with its symmetry kept. On a coarser k-mesh that both codes took, VASP's gap with the supercell's PAW files differs from our DFT code's in HSE06 by −0.019 eV (−1.0%), and in DD-RSH-CAM by −0.070 eV (−3.4%). The conduction-band bottom is set by our DFT code's gap, so depths below it from VASP's cells would change by as much against VASP's own.", "DD-RSH-CAM's share of exact exchange comes from the electronic permittivity in r²SCAN, and wasn't made self-consistent. Fitted to the screening in the random-phase approximation on r²SCAN's bands, its inverse range is 1.31 Å⁻¹.", "The search can still miss a lower structure. In 91 settled defects of a random sample, twelve further random starting structures at each charge that they held lowered the least energy at some Fermi level by over 0.1 eV in 11, in r²SCAN's first supercell. The median of those falls was 0.4 eV (17% of the gap), and the largest 1.9 eV. Counting unstable charges too, 27 of 424 states fell by over 0.1 eV. This record's values include no such further random structures.", "To scale any error here, 0.1 eV is 5.4% of this crystal's gap in HSE06. The tests and other runs of ours that the methods' notes cite mostly used earlier builds of the programs."], "on r²SCAN+rVV10": ["Aligned by the mean electrostatic potential, HSE06's valence-band top lies 0.30 eV below r²SCAN+rVV10's, and its conduction-band bottom 0.20 eV above r²SCAN+rVV10's, whose gap is 1.35 eV with the supercell's settings. Unless it is said below, a deep level stays put while those edges move, so its depth changes by that edge's shift.", "With r²SCAN+rVV10, VASP also relaxed the states that are stable or nearly so in a larger supercell, of 108 atoms whose images lie 13.9 Å apart, and corrected them likewise. That changed their energies by +0.33 eV at +2. In that cell they and the perfect crystal were last relaxed with four k-points in place of one, which by itself changed their energies by up to 0.01 eV. The results include those changes, while the structures are the first cell's. Any other charge takes the change of the nearest one that was repeated. Counting from the valence-band top, the first cell alone gave (+2/+1) shallow, about 0.096 eV from the conduction-band bottom by a hydrogen-like model; (+1/0) shallow, about 0.024 eV from the conduction-band bottom by a hydrogen-like model. A still larger cell might move the formation energy by up to as much again, either way.", "The level (+2/+1) is shallow: no deeper state of its electron was found by a search that began in PBEsol, and a hydrogen-like model with a calculated band mass of 0.63 free-electron masses binds it by roughly 0.096 eV. The level (+1/0) is shallow: no deeper state of its electron was found by a search that began in PBEsol, and a hydrogen-like model with a calculated band mass of 0.63 free-electron masses binds it by roughly 0.024 eV.", "At a charge of +2, it has 6 S at 2.51 to 2.56 Å.", "From its element at 0 K, whatever else that would form, it costs 0.13 eV less.", "With the Fermi level less than 1.22 eV above the valence-band top its energy is below zero, so it would form until it had pushed the Fermi level back.", "The chemical potentials rest on energies at 0 K in r²SCAN+rVV10, by our DFT code, of the elements, the host and any competing phases, each relaxed within its symmetry and searched for lower magnetic states in small cells. Those phases were picked from lists of known and predicted crystals by earlier calculations and learned potentials' estimates, so one may have been missed. Unmeasured cells that seem to be only the host with a little of the guest weren't counted.", "The potentials depend on a compound of which our lists have no measured structure. If it isn't really so stable, the defect would usually cost less."], "on HSE06": ["Our DFT code then relaxed the perfect cell and two of the defect's structures in HSE06, on the same lattice but without dispersion forces. The perfect cell's atoms moved by up to 0.01 Å, which gained 0.01 eV, and the defect's structures were given the same moves beforehand. The valence-band top and the gap of 1.86 eV are HSE06's by our DFT code for the crystal's own cell, whose atoms were relaxed likewise, but on a k-mesh and with its symmetry kept. That widened the gap by 0.01 eV.", "At each structure's end our DFT code searched for a lower electronic state, with the net spin free. The atoms were held in that search, so it can miss a state that is lower only once they have moved. For the states that count it found none more than 0.03 eV lower.", "With r²SCAN+rVV10, VASP also relaxed the states that are stable or nearly so in a larger supercell, of 108 atoms whose images lie 13.9 Å apart, and corrected them likewise. That changed their energies by +0.33 eV at +2. In that cell they and the perfect crystal were last relaxed with four k-points in place of one, which by itself changed their energies by up to 0.01 eV. HSE06 wasn't run in that cell, and its energies at those charges are given the same changes. Any other charge takes the change of the nearest one that was repeated.", "As the Fermi level rises through the gap, the defect's charge goes from +2 to +1, then 0. (+2/+1) is shallow: no deeper state of its electron was found, and a hydrogen-like model with a calculated band mass of 0.63 free-electron masses binds it by roughly 0.096 eV. (+1/0) is shallow: no deeper state of its electron was found, and a hydrogen-like model with a calculated band mass of 0.63 free-electron masses binds it by roughly 0.024 eV. No negative state was found to be stable in the gap.", "Counting from the valence-band top, the study from r²SCAN+rVV10's energies, in HSE06's gap of 1.85 eV on r²SCAN's structure, has (+2/+1) shallow, about 0.096 eV from the conduction-band bottom by a hydrogen-like model; (+1/0) shallow, about 0.024 eV from the conduction-band bottom by a hydrogen-like model.", "At a charge of +2, it has 6 S at 2.52 to 2.56 Å.", "In HSE06 some of the charge is in a band at a charge of +1, so that state is left out.", "The defect's own relaxation in HSE06 gained 0.02 eV at +2.", "These further numbers aren't settled. A state at a charge of +1 isn't counted, since some of the charge is in a band. If it is counted, then by HSE06's own states, at +2 and +1, (+2/+1) lies 0.12 eV inside the conduction band. The energy of so spread an electron depends on the cell. At its one k-point, the perfect crystal's lowest empty level lies 0.24 eV above the conduction-band bottom, and the electron gains up to 0.11 eV by exchange with itself.", "A shallow level's depth isn't the hybrid's own, since the model takes the mass and permittivity that the study in r²SCAN used."], "on DD-RSH-CAM": ["Our DFT code then relaxed the perfect cell and two of the defect's structures in DD-RSH-CAM, on the same lattice but without dispersion forces. The perfect cell's atoms moved by up to 0.01 Å, which gained 0.02 eV, and the defect's structures were given the same moves beforehand. The valence-band top and the gap of 2.07 eV are DD-RSH-CAM's by our DFT code for the crystal's own cell, whose atoms were relaxed likewise, but on a k-mesh and with its symmetry kept. That hardly changed the gap. DD-RSH-CAM's share of exact exchange falls from 100% at short range to 13% at long range, which is the inverse of the crystal's electronic permittivity, and is half way between at 0.4 Å. Where a band edge is made of d levels whose shell isn't full, DD-RSH-CAM's gap can be far too wide: by 1 to 3 eV in the monoxides from MnO to NiO (Liu et al., 2020, J. Phys.: Condens. Matter 32, 015502). In our tests it is 0.7 eV too wide in TiO₂, whose shell is empty, and in LiCoO₂, whose cobalt has no moment, it is 6.5 eV where HSE06 gives 4.2.", "At each structure's end our DFT code searched for a lower electronic state, with the net spin free. The atoms were held in that search, so it can miss a state that is lower only once they have moved. For the states that count it found none more than 0.03 eV lower.", "With r²SCAN+rVV10, VASP also relaxed the states that are stable or nearly so in a larger supercell, of 108 atoms whose images lie 13.9 Å apart, and corrected them likewise. That changed their energies by +0.33 eV at +2. In that cell they and the perfect crystal were last relaxed with four k-points in place of one, which by itself changed their energies by up to 0.01 eV. DD-RSH-CAM wasn't run in that cell, and its energies at those charges are given the same changes. Any other charge takes the change of the nearest one that was repeated.", "As the Fermi level rises through the gap, the defect's charge goes from +2 to +1, then 0. (+2/+1) is shallow: no deeper state of its electron was found, and a hydrogen-like model with a calculated band mass of 0.63 free-electron masses binds it by roughly 0.096 eV. (+1/0) is shallow: no deeper state of its electron was found, and a hydrogen-like model with a calculated band mass of 0.63 free-electron masses binds it by roughly 0.024 eV. No negative state was found to be stable in the gap.", "Counting from the valence-band top, the study from r²SCAN+rVV10's energies, in HSE06's gap of 1.9 eV, has (+2/+1) shallow, about 0.096 eV from the conduction-band bottom by a hydrogen-like model; (+1/0) shallow, about 0.024 eV from the conduction-band bottom by a hydrogen-like model.", "At a charge of +2, it has 6 S at 2.52 to 2.56 Å.", "In DD-RSH-CAM some of the charge is in a band at a charge of +1, so that state is left out.", "The defect's own relaxation in DD-RSH-CAM gained 0.02 eV at +2.", "These further numbers aren't settled. A state at a charge of +1 isn't counted, since some of the charge is in a band. If it is counted, then by DD-RSH-CAM's own states, at +2 and +1, (+2/+1) lies 0.00 eV below the conduction-band bottom. The energy of so spread an electron depends on the cell. At its one k-point, the perfect crystal's lowest empty level lies 0.25 eV above the conduction-band bottom, and the electron gains up to 0.23 eV by exchange with itself.", "A shallow level's depth isn't the hybrid's own, since the model takes the mass and permittivity that the study in r²SCAN used."]}, "run_times": ["HSE06 single point, with a search for lower states, in our DFT code (54 atoms): 14 s on one H200.", "HSE06 relaxation, with a search for lower states, in our DFT code (54 atoms): 14 s on one H200.", "HSE06 band edges of the host in our DFT code (3 atoms): 7 s on 16 vCPUs (AMD EPYC).", "HSE06 relaxation of the host's own cell in our DFT code (3 atoms): 13 s on 8 vCPUs (Intel Xeon).", "HSE06 band edges of the host in our DFT code (3 atoms): 11 s on 8 vCPUs (AMD EPYC).", "HSE06 relaxation, with a search for lower states, in our DFT code, 2 runs (55 atoms): 375 to 662 s each on 8 vCPUs (AMD EPYC).", "DD-RSH-CAM single point, with a search for lower states, in our DFT code (54 atoms): 22 s on one H200.", "DD-RSH-CAM relaxation, with a search for lower states, in our DFT code (54 atoms): 13 s on one H200.", "DD-RSH-CAM band edges of the host in our DFT code (3 atoms): 7 s on 16 vCPUs (AMD EPYC).", "DD-RSH-CAM relaxation of the host's own cell in our DFT code (3 atoms): 11 s on 8 vCPUs (AMD EPYC).", "DD-RSH-CAM band edges of the host in our DFT code (3 atoms): 16 s on 8 vCPUs (Intel Xeon).", "DD-RSH-CAM relaxation, with a search for lower states, in our DFT code, 2 runs (55 atoms): 454 to 1,055 s each on 8 vCPUs (AMD EPYC).", "HSE06 single point of a reference in our DFT code (2 atoms): 15 s on 8 vCPUs (AMD EPYC).", "r²SCAN+rVV10 single point, with a search for lower states, in our DFT code, 2 runs (54 to 55 atoms): 34 to 48 s each on 8 vCPUs (AMD EPYC).", "r²SCAN+rVV10 single point of a reference in our DFT code (2 atoms): 6 s on 8 vCPUs (AMD EPYC)."]}